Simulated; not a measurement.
{"material": "amorphous Ti₀.₈Nb₀.₂O₂.₁ on GaN", "family": "amorphous insulators on GaN and silicon carbide", "design": {"channel": "GaN", "host": "Ti", "guest": "Nb", "share": 0.2, "nitrogen": 0}, "what": "band alignment of amorphous Ti₀.₈Nb₀.₂O₂.₁ on GaN(0001)", "method": "The line-up is the mean of 10 stacks in r²SCAN, and the insulator's edges are the median of 6 vibrating cells in dielectric-dependent PBE0. All were quenched with the learned potential PET-MAD. The channel's edges are HSE06's, with spin–orbit coupling. The code is our DFT code, but for the channel's lattice and spin–orbit shift and the permittivity, which are VASP's. The interfaces are abrupt, with no interlayer. A stack has a gap if r²SCAN gives it over 0.3 eV at its one k-point. The others are averaged in, and the barriers are unsound if they are the majority. The optical permittivity is from r²SCAN in VASP.", "check_against_measurements": {"summary": "Barriers for holes were compared with 18 photoemission values from three groups, mostly of simple oxides on GaN. A change of insulator within one group's values was 0.63 eV off, against 1.03 eV for predicting no change, but among the metal oxides alone it was hardly better than predicting no change. Barriers for electrons failed the same check (1.6 eV off, no better than no change), and oxynitrides, the interface's own dipole and the other properties are unchecked.", "properties": {"barrier for holes": {"bar": "missed, with an error in a change of 0.63 eV, where 0.5 was allowed and predicting no change gives 1.03", "least_change_taken_as_resolved": "0.65 eV"}}, "failed": {"barrier for electrons": "an error in a change of 1.63 eV, against a bar of 0.50 and 1.60 for predicting no change"}}, "known_limit": "Against 12 measured cases on GaN and SiC, ten of this method's conduction edges were within about 0.8 eV, as often high as low. MgO's was about 3 eV too low, and that of an oxide of Al and Ti 1.5 eV too high. So a change in the barrier for electrons between insulators was no better than predicting none.", "caveats": ["By our own rule, a cell is partly crystallised if its cations' strongest Bragg peak is over half a perfect crystal's. Glassy ones have 0.15 to 0.4 of it, and some lie between.", "The hybrid's gaps of these glasses can miss those of real films by about 2 eV either way. Silica's is 9.9 eV against a measured 8.9 (Afanas'ev and Stesmans, 2000), and MgO's barriers on GaN are 2.3 eV for holes and 0.1 for electrons, against a measured 1.2 and 2.8 (Supardan and colleagues, 2019)."], "against_photoemission": "This very pair wasn't compared. In the check's TiO₂ on GaN, the insulator's conduction edge over the channel's valence edge is 0.53 eV above one group's measured value, and the barrier for holes is 0.34 eV above one group's measured value. This design may miss by another amount.", "percent_of_stacks_with_a_gap": 100.0, "channel_gap_ev": 3.154, "values": {"electron_barrier_ev": 0.697, "hole_barrier_ev": 0.821, "insulator_gap_ev": 4.672, "density_g_cm3": 3.519, "optical_permittivity": 4.627}, "standard_errors_of_sampling": {"electron_barrier_ev": 0.084, "hole_barrier_ev": 0.073, "insulator_gap_ev": 0.122, "density_g_cm3": 0.059, "optical_permittivity": 0.091}, "partly_crystallised_but_counted_with_the_rest": {"stacks": "0 of 10", "cells_of_the_glass": "0 of 6"}, "definitions": "The barrier for holes is the channel's valence edge less the insulator's, and that for electrons is the insulator's conduction edge less the channel's. By our own rule, the glass's valence edge passes over one filled level for every 20 anions, which in oxides usually puts it 0.2 to 0.7 eV under the highest, and with nitrogen can put it further. Its conduction edge passes over up to as many empty levels that are spread over fewer than ten atoms.", "run_times": ["r²SCAN and HSE06 on the channel's crystal in our DFT code (4 atoms): 11 s on 16 vCPUs (Intel Xeon).", "melt, quench and vibrations of the glass with PET-MAD, 6 runs (93 atoms): 1,350 to 1,424 s each on 4 vCPUs (AMD EPYC).", "r²SCAN relaxation of the glass in our DFT code, 6 runs (93 atoms): 85 to 488 s each on 16 vCPUs (AMD EPYC, Intel Xeon).", "levels of the glass in our DFT code, once with HSE06 and twice with dielectric-dependent PBE0, 6 runs (93 atoms): 209 to 400 s each on 16 vCPUs (AMD EPYC, Intel Xeon).", "melt and quench of the insulator on the channel with PET-MAD, 10 runs (270 atoms): 705 to 1,493 s each on 16 vCPUs (AMD EPYC, Intel Xeon).", "r²SCAN relaxation of the stack in our DFT code, 10 runs (360 atoms): 375 to 621 s each on 16 vCPUs (AMD EPYC, Intel Xeon)."]}